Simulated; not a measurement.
{"material": "amorphous Si₂₂Se₆₈S₁₀", "family": "selector and phase-change alloys", "design": {"base": "Se", "second": "S", "second_percent": 10, "third": "Si", "third_percent": 22, "fourth": null, "fourth_percent": 0}, "nominal_atomic_percent": {"S": 10.0, "Se": 68.0, "Si": 22.0}, "method": "One cell of this glass, which learned potentials quenched from the melt and DFT then relaxed. One cell's values scatter about the glass's. The melts were cooled under a load, which was chosen to bring six trial glasses near their measured densities. So fast a quench leaves more disorder than a real glass has, and the composition may really crystallise or unmix. VASP then calculated the cells in r²SCAN+rVV10 at one k-point, without spin. A cell counts as relaxed if no force is over 0.15 eV/Å. A learned potential proposes how the ions follow a strain or a field, and directions in which it slides are pinned. That can leave one cell's modulus a fifth too high. The moduli are Voigt's averages, an upper bound. Neighbours are counted within 0.4 Å of the sum of their covalent radii but not across four-membered rings, and their means are over the atoms. The mean bond length averages each kind of bond's median. The formation energy is from the elements' crystals and molecules, whose runs had their own cutoff and k-meshes, with no correction. The electrons' responses are plain r²SCAN's. The spectrum is of independent electrons on a finer mesh, with the empty bands raised by HSE06's shift. Tauc's line is fitted where α is 100,000 to 400,000 per cm. The index is at 1550 nm, from that spectrum alone. The index leaves out the defects' absorption, below the Tauc gap or under 0.25 eV in r²SCAN. A nearly gapless cell's index can be a fifth from the others'.", "check_against_measurements": {"summary": "Against measurements on chalcogenide films and glasses, this method's mean error, and its root-mean-square error in a change, were: density 3% low and 4% (32 cases, and 1 with no value); Young's modulus 14% low and 20% (32 cases); index 7% high and 11% (18 cases); dielectric constant κ 4% high and 24% (8 cases, and 2 with no value); Tauc gap 22% low and 29% (27 cases). Over amorphous materials of all sorts, they were 1% high and 2% for 50 bond lengths, and 1% high and 13% for 53 coordination numbers. Between like materials the Tauc gap did no better than predicting no change. There were too few cases to judge dielectric constant κ. No formation energy or thermal conductivity was compared.", "properties": {"density": {"bar": "met", "least_change_taken_as_resolved": "10%"}, "Young's modulus": {"bar": "missed, with an error in a change of 20%, against a bar of 13% and 44% for predicting no change", "least_change_taken_as_resolved": "22%"}, "refractive index": {"bar": "missed, with an error in a change of 11%, against a bar of 3.5% and 22% for predicting no change", "least_change_taken_as_resolved": "13%"}, "mean bond length": {"bar": "missed, with an error in a change of 2.7% among films, against a bar of 2% and 22% for predicting no change", "least_change_taken_as_resolved": "4%"}, "mean coordination number": {"bar": "missed, with an error in a change of 13% (15% among films), against a bar of 10% and 69% for predicting no change", "least_change_taken_as_resolved": "17%"}}, "failed": {"Tauc gap, between like materials": "an error in a change of 29%, against a bar of 9% and 24% for predicting no change"}}, "atoms_in_the_cell": {"S": 10, "Se": 68, "Si": 22}, "density_g_per_cm3": 3.361, "mean_coordination": 2.44, "mean_bond_length_angstrom": 2.283, "formation_energy_ev_per_atom": -0.276, "static_dielectric_constant": 5.987, "refractive_index": 2.184, "tauc_gap_ev": 2.011, "electronic_dielectric_constant": 4.845, "hse06_gap_between_levels_at_gamma_ev": 2.201, "failures": ["It gave no elastic constants. They came out unstable, which this method's noise can cause."], "structure_from_the_learned_potential": {"cubic_cell_side_angstrom": 14.457, "positions_angstrom": {"S": [[6.442, 3.364, 6.373], [4.09, 11.838, 12.301], [0.002, 7.863, 8.52], [7.543, 0.464, 4.427], [11.644, 2.258, 10.556], [14.019, 9.297, 4.15], [5.183, 13.78, 2.381], [6.189, 0.101, 11.505], [5.281, 3.056, 13.125], [4.232, 12.761, 9.134]], "Se": [[10.217, 9.136, 1.788], [3.299, 8.599, 7.268], [9.353, 8.527, 9.693], [4.164, 0.887, 5.641], [5.371, 8.073, 3.986], [13.235, 6.195, 2.176], [2.845, 0.78, 11.453], [4.973, 3.009, 9.497], [2.199, 3.445, 0.755], [13.927, 13.515, 0.952], [1.116, 5.704, 10.932], [11.823, 2.238, 12.781], [10.958, 0.355, 2.558], [6.16, 6.241, 11.495], [11.138, 7.048, 9.221], [6.403, 8.885, 1.988], [5.761, 9.694, 9.891], [11.132, 7.842, 12.942], [12.539, 10.209, 10.586], [13.271, 9.771, 0.653], [10.832, 13.226, 10.161], [8.416, 3.909, 9.298], [11.215, 2.503, 1.681], [8.237, 6.341, 0.551], [8.918, 4.431, 13.689], [8.917, 2.787, 0.819], [10.603, 0.967, 6.125], [5.004, 5.915, 0.563], [0.658, 6.56, 14.303], [12.663, 12.605, 4.878], [2.311, 7.002, 2.53], [0.453, 8.849, 13.73], [3.695, 6.818, 8.775], [13.403, 5.436, 6.634], [11.501, 6.077, 3.747], [4.149, 2.17, 0.402], [2.514, 3.969, 7.021], [9.778, 4.169, 7.34], [14.097, 1.838, 13.082], [7.804, 9.474, 13.297], [12.067, 4.21, 5.014], [11.888, 5.29, 0.452], [9.323, 11.098, 12.414], [13.681, 1.898, 7.358], [11.734, 9.578, 6.8], [11.592, 13.241, 0.948], [7.078, 6.89, 7.161], [3.381, 8.079, 12.399], [1.817, 10.239, 10.35], [1.091, 6.167, 4.426], [8.639, 9.291, 4.999], [9.186, 12.27, 6.601], [9.954, 0.957, 10.1], [1.071, 0.458, 7.387], [7.247, 0.311, 8.116], [0.788, 11.255, 7.038], [4.246, 4.204, 3.796], [2.89, 4.439, 11.932], [0.0, 10.721, 2.434], [1.917, 13.278, 3.975], [0.894, 2.378, 4.063], [12.477, 13.157, 8.484], [8.472, 12.104, 2.466], [14.331, 13.967, 13.16], [0.1, 3.84, 9.901], [5.523, 11.904, 5.139], [13.551, 5.264, 13.122], [8.148, 5.48, 4.123]], "Si": [[3.345, 5.092, 1.881], [9.391, 8.192, 14.337], [4.881, 1.788, 11.417], [12.547, 8.793, 8.776], [6.869, 2.556, 8.304], [7.316, 7.441, 4.974], [11.246, 13.269, 6.569], [7.895, 4.932, 6.31], [1.434, 9.445, 8.241], [1.934, 0.731, 5.27], [0.318, 3.886, 7.624], [4.291, 6.04, 12.829], [8.555, 14.436, 6.25], [6.782, 13.075, 3.635], [8.306, 9.86, 2.829], [4.336, 13.576, 11.112], [4.749, 7.786, 10.574], [10.543, 9.441, 11.417], [13.458, 10.623, 5.733], [2.179, 4.15, 4.769], [4.155, 13.541, 4.248], [3.954, 11.018, 10.32]]}}, "structure_relaxed_by_dft": {"cubic_cell_side_angstrom": 14.607, "positions_angstrom": {"S": [[6.28, 3.432, 6.307], [4.373, 11.776, 12.413], [14.423, 7.966, 8.943], [7.785, 0.569, 4.496], [11.756, 2.783, 10.825], [0.054, 9.811, 4.359], [5.244, 13.825, 2.758], [6.518, 14.409, 11.322], [6.063, 2.897, 12.843], [4.246, 12.643, 9.242]], "Se": [[10.117, 9.652, 1.263], [3.032, 8.643, 7.403], [9.211, 8.422, 9.408], [4.361, 0.707, 6.081], [5.278, 8.384, 3.645], [12.706, 7.261, 2.752], [3.259, 0.622, 11.749], [4.934, 2.72, 9.44], [3.484, 1.968, 0.496], [14.291, 14.143, 1.034], [1.207, 5.492, 11.275], [11.929, 2.781, 13.054], [11.332, 0.842, 2.732], [5.832, 5.924, 11.458], [11.151, 7.105, 9.072], [6.349, 9.245, 1.699], [5.626, 9.433, 9.942], [10.869, 7.958, 12.784], [12.174, 10.437, 10.455], [13.412, 10.374, 0.975], [10.866, 13.84, 10.343], [8.263, 4.266, 9.151], [11.468, 3.014, 1.881], [8.028, 6.597, 0.386], [9.09, 4.708, 13.917], [9.187, 3.136, 0.974], [10.856, 1.133, 6.252], [4.859, 5.593, 0.641], [0.595, 7.237, 0.23], [12.977, 12.938, 5.128], [1.232, 4.352, 1.625], [0.244, 9.424, 14.016], [3.278, 6.816, 8.89], [13.765, 5.565, 6.818], [11.424, 6.2, 4.39], [5.78, 1.691, 0.073], [2.695, 3.989, 6.843], [9.549, 4.474, 7.156], [14.22, 2.429, 13.39], [7.492, 9.527, 13.116], [12.513, 4.311, 5.166], [11.74, 6.18, 0.894], [8.901, 11.115, 12.035], [14.008, 2.004, 7.361], [11.937, 9.626, 6.667], [11.961, 13.842, 1.139], [6.692, 7.066, 6.836], [3.292, 7.885, 12.656], [1.859, 10.184, 10.668], [1.074, 5.406, 3.749], [8.684, 9.281, 4.669], [9.454, 12.548, 6.692], [10.125, 1.461, 10.225], [1.16, 0.504, 7.741], [7.545, 0.523, 8.161], [0.507, 11.415, 7.659], [4.368, 3.842, 3.665], [2.57, 4.188, 12.726], [0.229, 11.243, 2.634], [2.273, 12.886, 4.761], [1.195, 1.726, 4.086], [12.588, 13.572, 8.763], [8.642, 12.38, 2.541], [14.573, 0.117, 13.402], [0.381, 3.718, 9.943], [6.06, 12.022, 5.47], [13.578, 5.877, 13.911], [7.884, 5.548, 3.889]], "Si": [[3.501, 3.997, 1.567], [9.17, 8.416, 14.21], [5.306, 1.554, 11.369], [12.508, 8.919, 8.774], [6.862, 2.708, 8.226], [7.148, 7.587, 4.665], [11.488, 13.595, 6.769], [7.61, 5.091, 6.104], [1.275, 9.49, 8.565], [2.154, 0.407, 5.67], [0.558, 3.964, 7.666], [4.177, 5.806, 13.066], [8.822, 0.113, 6.306], [7.019, 13.283, 3.828], [8.313, 10.113, 2.578], [4.601, 13.49, 11.184], [4.487, 7.618, 10.706], [10.224, 9.46, 11.176], [13.676, 10.902, 5.936], [2.281, 3.69, 4.616], [4.452, 13.487, 4.726], [4.0, 10.932, 10.478]]}}, "run_times": ["melt and quench on a learned NEP in LAMMPS, and an anneal on PET-MAD-S 1.6, 6 runs (100 atoms): 788 to 1,282 s each on 4 vCPUs (AMD EPYC, Intel Xeon).", "r²SCAN+rVV10 relaxation in VASP, 6 runs (100 atoms): 530 to 3,357 s each on 16 vCPUs (AMD EPYC).", "r²SCAN response to a field in VASP, 4 runs (100 atoms): 2,093 to 3,296 s each on 16 vCPUs (AMD EPYC).", "r²SCAN+rVV10 force constants in VASP, 4 runs (100 atoms): 604 to 862 s each on 16 vCPUs (AMD EPYC).", "r²SCAN+rVV10 elastic constants in VASP, with no result, 2 runs: 1,270 to 1,525 s each on 16 vCPUs (AMD EPYC).", "HSE06 levels in VASP, 4 runs (100 atoms): 195 to 297 s each on 16 vCPUs (AMD EPYC).", "r²SCAN optical spectrum in VASP, 4 runs (100 atoms): 549 to 1,183 s each on 16 vCPUs (AMD EPYC, Intel Xeon).", "r²SCAN+rVV10 elastic constants in VASP, 4 runs (100 atoms): 845 to 1,813 s each on 16 vCPUs (AMD EPYC, Intel Xeon)."]}